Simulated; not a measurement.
{"formula": "YAsTe", "space_group": "Pnma", "property": "phonon spectrum", "method": {"name": "harmonic phonons by finite displacements in r²SCAN+rVV10", "program": "The DFT code for the forces and phonopy 4.13 for the interpolation, with our own scripts for the force constants and sums", "known_error": "In our tests of r²SCAN on insulators without moments, the highest optical frequency at Γ, without any longitudinal shift, was typically 1.3% from the measured one (91 crystals) and the entropy at 298 K 1.2% (62), with nine in ten within about 6 and 4%, but one soft polar mode was 30% too low."}, "notes": ["The force constants are from frozen waves at 8 distinct wavevectors, on a superlattice that is at least 8 Å across.", "The LO–TO splitting is from Born charges and ε∞ found by perturbation theory with r²SCAN.", "On a superlattice under 10 Å across the displacements may be off by 5% or more, since it has few of the long waves on which they rest.", "The sums over the modes are given whether or not the crystal survives to each temperature, and leave out anharmonicity and thermal expansion.", "An instability between the calculated wavevectors could be missed, as could a weak one to a uniform strain.", "The Debye temperature is that of a Debye spectrum with the same mean frequency, and can lie far from the usual one, which rests on the sound waves.", "The dispersion's lines are in the reciprocal axes of the conventional cell, and run from Γ up to the wave that doubles the primitive cell. A point with * is interpolated, which is least sure for the lowest branches, and can make a real mode imaginary. At ζ = 0 the longitudinal modes have their shift for that direction. On a superlattice under 10 Å across, a low mode with * can be off by half or more, as one was in our test of HfVGe.", "Wavevectors q are in the reciprocal axes of the conventional cell.", "The values leave out spin–orbit coupling."], "caution": "The crystal's structure or ground state is in some doubt; see the notes after the results.", "values": {"has_imaginary_modes": false, "highest_frequency_cm-1": 231, "optical_frequencies_at_gamma_cm-1": [73, 76, 79, 83, 87, 95, 98, 104, 106, 111, 114, 119, 119, 124, 126, 127, 133, 144, 157, 158, 158, 161, 164, 170, 170, 172, 172, 186, 188, 191, 195, 226, 231], "frequencies_at_zone_boundary_cm-1": {"q = (0, 0, 1/2)": [42, 42, 44, 44, 70, 70, 88, 88, 97, 97, 100, 100, 113, 113, 113, 113, 130, 130, 130, 130, 152, 152, 158, 158, 159, 159, 172, 172, 176, 176, 193, 193, 197, 197, 228, 228], "q = (1/2, 0, 0)": [53, 53, 68, 68, 75, 75, 86, 86, 88, 88, 90, 90, 95, 95, 114, 114, 130, 130, 146, 146, 152, 152, 163, 163, 168, 168, 173, 173, 175, 175, 178, 178, 198, 198, 228, 228], "q = (1/2, 0, 1/2)": [62, 62, 67, 67, 72, 72, 79, 79, 90, 90, 98, 98, 104, 104, 107, 107, 124, 124, 146, 146, 153, 153, 157, 157, 171, 171, 172, 172, 173, 173, 186, 186, 195, 195, 227, 227], "q = (0, 1/2, 1/2)": [84, 84, 90, 90, 96, 96, 103, 103, 112, 112, 112, 112, 120, 120, 123, 123, 127, 127, 140, 140, 148, 148, 165, 165, 169, 169, 170, 170, 179, 179, 180, 180, 183, 183, 188, 188], "q = (0, 1/2, 0)": [88, 88, 91, 91, 95, 95, 103, 103, 105, 105, 115, 115, 116, 116, 125, 125, 129, 129, 140, 140, 150, 150, 163, 163, 166, 166, 171, 171, 180, 180, 180, 180, 185, 185, 188, 188], "q = (1/2, 1/2, 1/2)": [88, 88, 88, 88, 102, 102, 102, 102, 110, 110, 110, 110, 119, 119, 119, 119, 135, 135, 135, 135, 156, 156, 156, 156, 172, 172, 172, 172, 178, 178, 178, 178, 187, 187, 187, 187], "q = (1/2, 1/2, 0)": [90, 90, 90, 90, 101, 101, 101, 101, 107, 107, 107, 107, 120, 120, 120, 120, 135, 135, 135, 135, 157, 157, 157, 157, 169, 169, 169, 169, 179, 179, 179, 179, 188, 188, 188, 188]}, "dispersion_cm-1": {"(ζ, 0, 0)": {"ζ = 0": [0, 0, 0, 73, 76, 79, 83, 91, 95, 98, 104, 106, 111, 114, 119, 122, 124, 126, 127, 133, 144, 157, 158, 158, 161, 170, 170, 170, 172, 172, 188, 191, 195, 203, 226, 231], "ζ = 1/4*": [28, 36, 48, 71, 76, 78, 79, 84, 91, 95, 97, 102, 105, 107, 113, 118, 128, 130, 136, 142, 153, 153, 158, 164, 165, 168, 169, 170, 172, 173, 183, 187, 197, 201, 226, 230], "ζ = 1/2": [53, 53, 68, 68, 75, 75, 86, 86, 88, 88, 90, 90, 95, 95, 114, 114, 130, 130, 146, 146, 152, 152, 163, 163, 168, 168, 173, 173, 175, 175, 178, 178, 198, 198, 228, 228]}, "(0, ζ, 0)": {"ζ = 0": [0, 0, 0, 73, 76, 79, 83, 87, 95, 98, 104, 106, 111, 114, 119, 119, 124, 126, 127, 133, 144, 157, 158, 161, 164, 170, 170, 172, 172, 178, 186, 188, 191, 195, 226, 231], "ζ = 1/4*": [48, 57, 87, 88, 90, 92, 93, 96, 98, 102, 105, 108, 110, 110, 116, 120, 123, 132, 143, 150, 152, 153, 154, 155, 160, 166, 168, 175, 175, 177, 184, 186, 189, 189, 205, 212], "ζ = 1/2": [88, 88, 91, 91, 95, 95, 103, 103, 105, 105, 115, 115, 116, 116, 125, 125, 129, 129, 140, 140, 150, 150, 163, 163, 166, 166, 171, 171, 180, 180, 180, 180, 185, 185, 188, 188]}, "(0, 0, ζ)": {"ζ = 0": [0, 0, 0, 73, 76, 79, 83, 87, 95, 98, 104, 106, 111, 114, 119, 119, 124, 126, 127, 133, 144, 157, 158, 158, 161, 164, 170, 172, 172, 178, 186, 191, 195, 204, 226, 231], "ζ = 1/4*": [21, 23, 37, 61, 62, 86, 88, 90, 95, 98, 101, 102, 108, 114, 115, 118, 127, 128, 130, 132, 147, 157, 158, 158, 160, 160, 171, 172, 173, 178, 189, 191, 196, 202, 226, 230], "ζ = 1/2": [42, 42, 44, 44, 70, 70, 88, 88, 97, 97, 100, 100, 113, 113, 113, 113, 130, 130, 130, 130, 152, 152, 158, 158, 159, 159, 172, 172, 176, 176, 193, 193, 197, 197, 228, 228]}}, "density_of_states": {"bin_width_cm-1": 20, "percent_of_modes": [0, 1, 2, 6, 16, 17, 10, 13, 19, 13, 2, 2]}, "mean_frequency_cm-1": 135, "mean_frequency_by_element_cm-1": {"Y": 143, "As": 150, "Te": 113}, "debye_temperature_of_the_mean_frequency_K": 259, "widest_gap_cm-1": 0, "zero_point_energy_meV_per_atom": 25.2, "vibrational_free_energy_meV_per_atom": {"50 K": 25, "100 K": 20, "200 K": -2, "298 K": -36, "600 K": -183, "1000 K": -437}, "vibrational_entropy_J_per_K_mol_atoms": {"50 K": 4.0, "100 K": 13.6, "200 K": 28.1, "298 K": 37.5, "600 K": 54.6, "1000 K": 67.2}, "isochoric_heat_capacity_J_per_K_mol_atoms": {"50 K": 9.0, "100 K": 18.2, "200 K": 22.9, "298 K": 24.0, "600 K": 24.7, "1000 K": 24.9}, "isochoric_specific_heat_at_298_K_J_per_g_K": 0.247, "mean_on_site_force_constant_N_per_m": {"Y": 116, "As": 108, "Te": 103}, "rms_displacement_along_one_axis_at_298_K_Å": {"Y": 0.079, "As": 0.083, "Te": 0.08}, "rms_displacement_along_one_axis_at_0_K_Å": {"Y": 0.039, "As": 0.041, "Te": 0.036}, "rms_displacement_by_axis_at_298_K_Å": {"Y": {"a": 0.078, "b": 0.076, "c": 0.083}, "As": {"a": 0.088, "b": 0.083, "c": 0.079}, "Te": {"a": 0.081, "b": 0.076, "c": 0.082}}}, "structure": {"cell": {"a": 7.527, "b": 4.043, "c": 9.901}, "sites": [["Y", "4c", 0.2308, 0.25, 0.1587], ["As", "4c", 0.096, 0.25, 0.4607], ["Te", "4c", 0.085, 0.25, 0.8516]], "relaxed_in": "r²SCAN+rVV10", "starting_structure": "a calculated one, made by putting other elements into a structure from the Materials Project or the Crystallography Open Database and relaxing it with the learned potential PET-OMat"}, "ground_state": {"method": "r²SCAN+rVV10", "program": "dft", "energy_above_hull_meV_per_atom": 0, "magnetic_order": "none"}, "notes_on_the_results": {"notes": ["The optical frequencies at Γ are without the shift of the longitudinal modes, which takes none above the highest.", "The zone's boundary is listed only where a wave doubles the cell. The softest mode there has 44% of its kinetic energy on Te, 30% on Y and 26% on As, and moves the atoms mostly along a.", "The spectrum has no gap wider than 6 cm⁻¹.", "The remaining notes are on the crystal's structure and ground state.", "In r²SCAN+rVV10, a gap as narrow as this crystal's is often half the real one, or less."]}, "run_times": {"this_property": ["r²SCAN+rVV10 single point, 51 runs: from 18 s (12 atoms, 256 k-points) to 2.9 min (24 atoms, 128 k-points) on 16 vCPUs, summing to 79 min.", "r²SCAN DFPT permittivity and Born charges with their ground state (12 atoms, 126 k-points, 350-point k-mesh for the density and further k-points of its own for the field's response): 3.5 min on 16 vCPUs (Intel Xeon).", "phonopy, phonon spectrum and thermal properties from given force constants (12 atoms): 3 s on 4 vCPUs (AMD EPYC).", "phonopy, phonon density of states from given force constants (12 atoms): 2 s on 4 vCPUs (AMD EPYC).", "phonopy, phonon dispersion from given force constants (12 atoms): 1 s on 4 vCPUs (Intel Xeon).", "Together these used 22 vCPU-hours."]}}